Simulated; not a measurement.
{"formula": "TiMnGaC", "space_group": "P-3m1", "property": "orbital make-up of the electronic states", "method": {"name": "r²SCAN, with Löwdin's projections of the states", "program": "our DFT code", "known_error": "In our tests on 61 crystals, our DFT code and VASP agreed within 0.05 eV on a centre and 1 point on a share nine times in ten, but another choice of orbitals often changes a share by 10 to 60% of itself, and typically moves a centre by 0.1 eV, or by 0.3 for an early metal's d and 0.7 for a metal's p."}, "notes": ["Our DFT code projects the states on free atoms' orbitals, made orthogonal by Löwdin's method, and our own script averages over energy, so counts and shares are approximate.", "A shell's centre is the mean energy of the middle 80% of its filled states, over all its element's atoms, and its marks are the means around their 10% and 90% points. Its count includes its share of the bonds, so a formally empty shell has one too.", "Energies are from the Fermi level, and states are counted down to −12 eV, or −17 for Ti 3d, Ga 4s, Ga 4p and C 2p. A shell may have gaps between its marks, so its centre is a mean and needn't be a level. Weight in a distant band can pull a mark far out, and the centre too.", "Densities of states are of both spins, and are converged to about 5%, except beside narrow peaks and in dips. Those at the Fermi level are averaged over about 0.1 eV, so beside a steep edge they take in its tail.", "The rest of the states lies in shells that aren't named, such as most elements' outer s, or in no orbital, as between the atoms. Most metals' empty p shells aren't projected on, so their neighbours' counts and shares take in part of that weight.", "The remaining notes are on the crystal's structure and ground state.", "r²SCAN can give a metal moments that are too large, or that the real one lacks, and can choose the wrong order."], "caution": "The crystal's structure or ground state is in some doubt; see the notes after the results.", "values": {"filled_shells": {"Ti 3d": {"electrons_per_atom": 2.8, "centre_eV": -2.47, "lower_mark_eV": -6.7, "upper_mark_eV": -0.5}, "Mn 3d": {"electrons_per_atom": 5.6, "centre_eV": -2.99, "lower_mark_eV": -5.6, "upper_mark_eV": -1.1}, "Ga 4s": {"electrons_per_atom": 1.2, "centre_eV": -6.31, "lower_mark_eV": -9.3, "upper_mark_eV": -2.7}, "Ga 4p": {"electrons_per_atom": 2.3, "centre_eV": -3.17, "lower_mark_eV": -7.8, "upper_mark_eV": -1.0}, "C 2p": {"electrons_per_atom": 3.4, "centre_eV": -4.36, "lower_mark_eV": -6.5, "upper_mark_eV": -2.4}}, "states_at_the_fermi_level_per_eV_per_atom": 0.26, "mean_states_per_eV_per_atom_in_ranges_from_the_fermi_level": {"−1.5 to 0 eV": 0.43, "−0.3 to 0 eV": 0.26, "0 to 0.3 eV": 0.39, "0 to 1.5 eV": 0.51}, "shares_at_the_fermi_level_percent": {"Ti 3d": 41, "Mn 3d": 40, "Ga 4p": 10, "C 2p": 3, "Ga 4s": 1, "the rest": 5}, "states_at_the_fermi_level_per_eV_per_atom_of_its_element": {"Ti 3d": 0.42, "Mn 3d": 0.42, "Ga 4s": 0.014, "Ga 4p": 0.1, "C 2p": 0.028}}, "structure": {"cell": {"a": 3.002, "c": 12.85}, "sites": [["Ti", "2d", "1/3", "2/3", 0.0902], ["Mn", "2d", "1/3", "2/3", 0.4203], ["Ga", "2d", "1/3", "2/3", 0.7399], ["C", "1a", 0, 0, 0], ["C", "1b", 0, 0, 0.5]], "relaxed_in": "r²SCAN", "starting_structure": "a calculated one from the Open Quantum Materials Database"}, "ground_state": {"method": "r²SCAN", "program": "our DFT code", "energy_above_hull_meV_per_atom": 105, "magnetic_order": "antiferromagnetic", "kind_of_order_is_decided_in_this_method": false}, "notes_on_the_results": {"notes": ["Within 1.5 eV of the Fermi level the density of states, per eV and atom and averaged over about 0.1 eV, is highest (0.70) at +0.65 eV. Within 1.5 eV of the Fermi level it is lowest (0.25) at −0.10 eV.", "The remaining notes are on the crystal's structure and ground state.", "The magnetic order is undecided, since the lowest states are too close to rank with confidence."]}, "run_times": {"this_property": ["Our DFT code, r²SCAN single point with density of states (16 atoms, 588 k-points, 1,875-point k-mesh for the density of states, spin-polarised): 60 s on 16 vCPUs (Intel Xeon)."]}}